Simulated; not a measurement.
{"formula": "BaAgAuSnSe4", "space_group": "C2", "property": "electronic permittivity and Born charges", "method": {"name": "HSE06 perturbation theory, with the ions held, on the structure from r²SCAN+rVV10", "program": "dft", "known_error": "In our tests of HSE06 on 19 crystals without moments, the electronic permittivity was typically 2% from the measured one, and at worst 35% too low."}, "notes": ["The indices and the reflectance, at normal incidence, hold well below the gap and above the vibrations, and the polarisability is by Clausius and Mossotti's relation. A single permittivity is a mean over directions, and the single index and the reflectance follow from the mean electronic permittivity. The principal indices are listed lowest first, and the birefringence is their spread.", "Tensors have x along a and y in the plane of a and b, and a Born tensor is that of the atom at its site's listed position, with a row for each direction of the field. An element's sites are numbered in the structure's order.", "The structure's stability wasn't tested in HSE06.", "The values leave out spin–orbit coupling.", "The remaining notes are on the crystal's structure and ground state.", "r²SCAN+rVV10 puts Cu's and Ag's filled d levels too high, so such a compound's gap is typically 0.6 to 1.1 eV too narrow, and can close."], "caution": "Some of these results are doubtful; see the notes after them.", "values": {"electronic_permittivity": 6.84, "refractive_index": 2.62, "principal_refractive_indices": [2.45, 2.605, 2.781], "birefringence": 0.331, "reflectance_below_the_gap": 0.2, "electronic_polarisability_Å3_per_formula_unit": 35.8, "electronic_permittivity_tensor": [[7.21, 0, -0.47], [0, 6.0, 0], [-0.47, 0, 7.31]], "born_charges_e": [{"site": "Ag", "mean": 1.06, "tensor": [[1.2, 0, -0.14], [0, 0.78, 0], [0.01, 0, 1.19]]}, {"site": "Ba", "mean": 2.87, "tensor": [[2.82, 0, 0.38], [0, 3.18, 0], [0.39, 0, 2.61]]}, {"site": "Au", "mean": 0.62, "tensor": [[1.1, 0, -0.05], [0, -0.09, 0], [-0.09, 0, 0.85]]}, {"site": "Sn", "mean": 2.92, "tensor": [[2.83, 0, -0.71], [0, 3.04, 0], [-0.4, 0, 2.89]]}, {"site": "Se1", "mean": -1.78, "tensor": [[-1.55, 0.04, 0.23], [0.2, -1.57, -0.02], [-0.12, 0.17, -2.2]]}, {"site": "Se2", "mean": -1.96, "tensor": [[-2.42, -0.19, 0.03], [-0.02, -1.88, -0.18], [0.17, -0.04, -1.57]]}]}, "structure": {"cell": {"a": 10.157, "b": 8.412, "c": 7.007, "beta": 130.7}, "sites": [["Ag", "2a", 0, 0, 0], ["Ba", "2b", 0, 0.3293, 0.5], ["Au", "2a", 0, 0.6582, 0], ["Sn", "2b", 0, 0.8307, 0.5], ["Se", "4c", 0.189, 0.6562, 0.896], ["Se", "4c", 0.1906, 0.0087, 0.4785]], "relaxed_in": "r²SCAN+rVV10", "starting_structure": "a calculated one from the Open Quantum Materials Database"}, "ground_state": {"method": "r²SCAN+rVV10", "program": "dft", "energy_above_hull_meV_per_atom": 13, "magnetic_order": "none"}, "notes_on_the_results": {"notes": ["Those differ slightly, which adds to the error of any difference between the runs, and can by itself fail a check.", "The field's first k-mesh was too coarse, so HSE06's response is from a finer one.", "Where the gap without exact exchange is narrow or closed, as it is here, HSE06's electronic permittivity can be far off."]}, "run_times": {"this_property": ["HSE06 single point (8 atoms, 36 k-points): 22 s on 16 vCPUs (AMD EPYC).", "HSE06 DFPT permittivity and Born charges with their ground state (8 atoms, 36 k-points): 30 min on 16 vCPUs (AMD EPYC).", "HSE06 DFPT permittivity and Born charges with their ground state (8 atoms, 150 k-points, further k-points of its own for the field's response): 3.8 min on 32 vCPUs (AMD EPYC).", "Together these used 10 vCPU-hours."]}}